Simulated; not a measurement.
{"formula": "Ag9Si2O8(NO3)", "space_group": "P1", "property": "electric field gradients and quadrupole couplings", "method": {"name": "r²SCAN", "program": "dft", "known_error": "In our tests on 74 crystals, 83 quadrupole couplings of various elements lay typically 10% from the measured ones, and within 25% four times in five, though small ones can be far off."}, "notes": ["The gradients are for atoms at rest. Vzz is the tensor's principal value of largest size. A coupling is the size of eQVzz/h, for the isotope's tabulated quadrupole moment Q (Stone, IAEA, INDC(NDS)-0833, 2021). A site's number counts its element's sites in the structure's order.", "The remaining notes are on the crystal's structure and ground state.", "r²SCAN puts Cu's and Ag's filled d levels too high, so such a compound's gap is typically 0.8 to 1.5 eV too narrow, and can close."], "caution": "Some of these results are doubtful; see the notes after them.", "structure": {"cell": {"a": 5.811, "b": 6.733, "c": 8.61, "alpha": 104.43, "beta": 97.02, "gamma": 98.06}, "sites": [["Ag", "1a", 0, 0, 0], ["Ag", "1a", -0.0169, 0.4081, 0.9589], ["Ag", "1a", 0.1524, 0.7298, 0.6265], ["Ag", "1a", 0.252, 0.2239, 0.6318], ["Ag", "1a", 0.2696, 0.8986, 0.3513], ["Ag", "1a", 0.4895, 0.2116, 0.9783], ["Ag", "1a", 0.6951, 0.5005, 0.617], ["Ag", "1a", 0.7213, 0.1755, 0.3201], ["Ag", "1a", 0.8171, 0.6733, 0.3361], ["Si", "1a", 0.2498, 0.3836, 0.2987], ["Si", "1a", 0.7249, 0.0231, 0.6611], ["N", "1a", 0.4943, 0.7156, 0.9903], ["O", "1a", 0.0928, 0.528, 0.2179], ["O", "1a", 0.0981, 0.1461, 0.2607], ["O", "1a", 0.3696, 0.5942, 0.8638], ["O", "1a", 0.3178, 0.4844, 0.4958], ["O", "1a", 0.4805, 0.0311, 0.7378], ["O", "1a", 0.4091, 0.8575, 0.0767], ["O", "1a", 0.4948, 0.3786, 0.2224], ["O", "1a", 0.6576, 0.925, 0.4641], ["O", "1a", 0.7037, 0.6972, 1.0304], ["O", "1a", 0.8786, 0.8759, 0.7414], ["O", "1a", 0.8797, 0.2604, 0.7007]], "relaxed_in": "r²SCAN", "starting_structure": "a calculated one from the Materials Project"}, "values": {"sites": {"Ag1": {"Vzz_1e21_V_per_m2": -15.5, "asymmetry": 0.19}, "Ag2": {"Vzz_1e21_V_per_m2": -15.9, "asymmetry": 0.11}, "Ag3": {"Vzz_1e21_V_per_m2": -11.7, "asymmetry": 0.86}, "Ag4": {"Vzz_1e21_V_per_m2": 12.9, "asymmetry": 0.44}, "Ag5": {"Vzz_1e21_V_per_m2": 8.49, "asymmetry": 0.7}, "Ag6": {"Vzz_1e21_V_per_m2": -17.4, "asymmetry": 0.41}, "Ag7": {"Vzz_1e21_V_per_m2": 11.4, "asymmetry": 0.66}, "Ag8": {"Vzz_1e21_V_per_m2": 13.8, "asymmetry": 0.38}, "Ag9": {"Vzz_1e21_V_per_m2": 11.1, "asymmetry": 0.99}, "Si1": {"Vzz_1e21_V_per_m2": 0.097, "asymmetry": 0.51}, "Si2": {"Vzz_1e21_V_per_m2": 0.22, "asymmetry": 0.94}, "N": {"Vzz_1e21_V_per_m2": -1.56, "asymmetry": 0.02, "Vzz_axis": "at 89° to its shortest bond (to O)", "isotope": "14N", "quadrupole_coupling_size_MHz": 0.771, "highest_NQR_line_MHz": 0.583}, "O1": {"Vzz_1e21_V_per_m2": -5.66, "asymmetry": 0.23, "isotope": "17O", "quadrupole_coupling_size_MHz": 3.5, "highest_NQR_line_MHz": 1.04}, "O2": {"Vzz_1e21_V_per_m2": -2.78, "asymmetry": 0.96, "isotope": "17O", "quadrupole_coupling_size_MHz": 1.72, "highest_NQR_line_MHz": 0.458}, "O3": {"Vzz_1e21_V_per_m2": 21.3, "asymmetry": 0.85, "isotope": "17O", "quadrupole_coupling_size_MHz": 13.2, "highest_NQR_line_MHz": 3.58}, "O4": {"Vzz_1e21_V_per_m2": -4.49, "asymmetry": 0.57, "isotope": "17O", "quadrupole_coupling_size_MHz": 2.78, "highest_NQR_line_MHz": 0.789}, "O5": {"Vzz_1e21_V_per_m2": 4.15, "asymmetry": 0.89, "isotope": "17O", "quadrupole_coupling_size_MHz": 2.57, "highest_NQR_line_MHz": 0.693}, "O6": {"Vzz_1e21_V_per_m2": 21.3, "asymmetry": 0.84, "isotope": "17O", "quadrupole_coupling_size_MHz": 13.2, "highest_NQR_line_MHz": 3.58}, "O7": {"Vzz_1e21_V_per_m2": 4.11, "asymmetry": 0.93, "isotope": "17O", "quadrupole_coupling_size_MHz": 2.54, "highest_NQR_line_MHz": 0.68}, "O8": {"Vzz_1e21_V_per_m2": -4.26, "asymmetry": 0.71, "isotope": "17O", "quadrupole_coupling_size_MHz": 2.63, "highest_NQR_line_MHz": 0.731}, "O9": {"Vzz_1e21_V_per_m2": 21.3, "asymmetry": 0.86, "isotope": "17O", "quadrupole_coupling_size_MHz": 13.2, "highest_NQR_line_MHz": 3.58}, "O10": {"Vzz_1e21_V_per_m2": -5.37, "asymmetry": 0.44, "isotope": "17O", "quadrupole_coupling_size_MHz": 3.33, "highest_NQR_line_MHz": 0.964}, "O11": {"Vzz_1e21_V_per_m2": 3.03, "asymmetry": 0.74, "isotope": "17O", "quadrupole_coupling_size_MHz": 1.87, "highest_NQR_line_MHz": 0.518}}}, "ground_state": {"method": "r²SCAN", "program": "dft", "energy_above_hull_meV_per_atom": 8, "magnetic_order": "none"}, "notes_on_the_results": {"notes": ["By Löwdin's projections, N's p orbital along the axis of Vzz holds 1.18 electrons, and the two across it 0.98 each on average. These counts move charge from anions to cations, so they compare only between sites with like neighbours, and to about 0.03 electron. In our tests an imbalance of under 0.2 electron followed the gradient poorly.", "Where the asymmetry is near 1, Vzz's sign and axis say little.", "The remaining notes are on the crystal's structure and ground state.", "The crystal's relaxation moved far from the starting structure."]}, "run_times": {"this_property": ["r²SCAN single point with electric field gradients (23 atoms, 140 k-points): 31 s on 16 vCPUs (AMD EPYC).", "r²SCAN single point (23 atoms, 140 k-points): 40 s on 16 vCPUs (AMD EPYC).", "Together these used 19 vCPU-minutes."]}}